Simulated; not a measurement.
{"formula": "TiPtAl", "space_group": "P6_3/mmc", "property": "magnetic ground state among collinear orders", "method": {"name": "r²SCAN", "program": "dft", "known_error": "On metals with no moment on V to Ni or in an f shell in our tests, it told rightly whether a magnet has a net moment or is an antiferromagnet in 4 of 7, gave moments to 7 of 18 that have no magnetic order, and made weak magnets' moments several times too large."}, "notes": ["The moments are spins alone, and a site's is that within a sphere whose radius is about 0.4 of its atom's shortest bond.", "The values with spin–orbit coupling rest on a further run, with no atom moved and the spins started along c. All the others leave it out.", "A real form can lie above another if it is made at high pressure or temperature. DFT can also misrank two forms, as r²SCAN puts rutile above anatase, and hcp Co above bcc.", "r²SCAN can give a metal moments that are too large, or that the real one lacks, and can choose the wrong order."], "caution": "Some of these results are doubtful; see the notes after them.", "values": {"magnetic_order": "antiferromagnetic", "kind_of_order_is_decided_in_this_method": true, "net_moment_μB_per_formula_unit": 0.0, "site_moments_μB": {"Ti": [0.4, -0.4]}, "with_spin_orbit": {"sizes_of_spin_moments_μB": {"Ti": 0.4}}, "without_it_on_the_same_k_points": {"sizes_of_spin_moments_μB": {"Ti": 0.42}}, "list_of_orders": [{"order": "parallel spins (0.6 μB on Ti)", "energy_meV_per_magnetic_atom": 0}, {"order": "spins opposed in none of the Ti–Ti pairs at 2.78 Å and 2/3 at 4.38 Å (0.5 μB on Ti)", "energy_meV_per_magnetic_atom": 2.5}, {"order": "the ground state's order (spins opposed in half of the Ti–Ti pairs at 2.78 Å and none at 4.38 Å)", "energy_meV_per_magnetic_atom": 6.2}, {"order": "spins opposed in half of the Ti–Ti pairs at 2.78 Å and 2/3 at 4.38 Å", "energy_meV_per_magnetic_atom": 7.2}]}, "structure": {"cell": {"a": 4.395, "c": 5.496}, "sites": [["Ti", "2a", 0, 0, 0], ["Pt", "2c", "1/3", "2/3", 0.25], ["Al", "2d", "1/3", "2/3", 0.75]], "relaxed_in": "r²SCAN", "starting_structure": "a calculated one from the Materials Project"}, "ground_state": {"method": "r²SCAN", "program": "dft", "energy_above_hull_meV_per_atom": 9}, "notes_on_the_results": {"notes": ["By their coarse meshes of k-points, the list's energies can be several meV off.", "The crystal lies 9 meV per atom above another structure of this formula, one built by analogy with a form of HfPtAl, in space group P-62c.", "Spins are opposed in half of the Ti–Ti pairs at 2.75 Å. The spins form (001) layers 2.7 Å apart, two up and two down.", "This is the lowest state found from seven collinear starts. The list's distances and energies, per Ti, are from rougher runs with fewer k-points, on the structure relaxed from parallel spins. With the two compared states relaxed and with the full k-points, this state lies 5.0 meV per Ti below parallel spins. The list leaves out the state without moments, which lies at +25.", "In its magnetic order, a distortion shifts atoms by up to 0.02 Å, which is averaged out in the structure that is given."]}}